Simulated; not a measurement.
{"material": "A free film of polar orthorhombic (Pca2₁) ZrO2 with (001) faces, 8 layers of cations thick, at its crystal's own lattice, with 1 × (OH⁻ added on the polarisation's positive face and H⁺ added on its negative one) in the cell", "series": ["A free film of polar orthorhombic (Pca2₁) ZrO2 with (001) faces, at its crystal's own lattice, with 1 × (OH⁻ added on the polarisation's positive face and H⁺ added on its negative one) in the cell. What changes is the thickness.", "A free film of polar orthorhombic (Pca2₁) ZrO2 with (001) faces, 8 layers of cations thick, at its crystal's own lattice. What changes is what cancels the polarisation's bound charge.", "A free film of a compound in the phase polar orthorhombic (Pca2₁) with (001) faces, 8 layers of cations thick, at its crystal's own lattice, with 1 × (OH⁻ added on the polarisation's positive face and H⁺ added on its negative one) in the cell. What changes is the compound."], "method": "Plane-wave PAW DFT in VASP 6.6.1, with static nuclei and a 600 eV cutoff, on a neutral periodic film of Zr16O33H2 with 14 Å of vacuum and a dipole correction. It was cut from the crystal's r²SCAN+rVV10 structure (indexed on a cell of 5.273, 5.062 and 5.085 Å at 90.0°, 90.0° and 90.0°), with a face of 5.062 × 5.273 Å at 90.0°. Energies are on a 2×2 k-mesh that is shifted off Γ. Levels are on a 2×2 one with Γ, which can miss a band's edge, and so are HSE06's energies, as differences from r²SCAN+rVV10's. One-shot HSE06 is HSE06's energy and levels on r²SCAN+rVV10's orbitals, without self-consistency. There is no vibrational energy, substrate or electrode. The learned potential PET-MAD, with an electrostatic term of ours, relaxed 792 arrangements of a face on 1 cut of the crystal, with the inside held, and then 40 whole films. It also relaxed 1 start made from the forms that like films take at another thickness or strain, in a smaller cell or in a like compound. With steps from PET-MAD, r²SCAN+rVV10 relaxed 3 structures, and this is the lowest that keeps the phase. The others ended +0.02 and +0.11 eV from it. No larger cell was searched, and no other phase unless this film or a like one fell into it. Every atom was free, with no symmetry. The other functionals' values are single points on that structure and on its crystal's. By our own marks, a film keeps its phase if at most a twentieth of its middle layers' bonds break, as few are new, and as vectors they lie within 0.35 Å of the crystal's on average. A bond that moves by over 1.2 Å counts as broken.", "known_errors": ["We have no measured energy for this sort of ending.", "The crystals' ionisation energies in HSE06, one-shot or self-consistent, against 9 from photoemission on oxides and GaN: 7% off on average (our mark is 10%), and 3 are too large in size; the changes between them are 71% off (mark 50%), and 24 of 27 go the right way. This missed our marks.", "A search with twice the effort, from another seed, found a lower form, by over 0.02 J/m², in 3 of 34 films with an ending or moved ions that keep their phase. The largest gain was 0.09 J/m², or 8% of their mean surface energy.", "The records give the forms so found, but a film with no such start may have missed as much.", "With hydrogen on the faces, the levels depend on which of several nearly tied arrangements is lowest. In 33 of our first 94 watered films with several forms, those within 0.1 eV of each other differed by over 0.5 eV in the vacuum's step, and by up to 1.9 eV, or 30% of an ionisation energy.", "In PBEsol, Quantum ESPRESSO's energies for each area differ from VASP's by 1.1% on average, in 82 of our bare films.", "On average over the 319 of our bare ZrO2 films that had both, one-shot HSE06 differs from self-consistent HSE06 by 0.2% in the energy for each area, +0.05 eV (+0.6%) in the ionisation energy and +0.12 eV (+2.4%) in the gap."], "doubts": ["Some of these results are doubtful; see the notes after them."], "thickness_at_the_crystal's_density_nm": 2.03, "r²SCAN+rVV10_phase": "Of the 70 bonds that its middle has as cut, it has broken 0, and it has made 0 new. As vectors they lie 0.05 Å from the crystal's. The coordination there is 6.8. So it keeps its phase.", "energies": {"about": "The film's energy over that of its crystal and the gases, for the area of its two faces, so it's their mean. The cell takes up 1 H2O, as free molecules at 0 K.", "surface_energy_J_per_m2": {"r²SCAN+rVV10": 1.417, "r²SCAN": 1.233, "PBEsol": 1.154, "LDA": 1.262, "one-shot HSE06": 1.182, "HSE06": 1.18, "spread_as_percent_of_the_main_value": 19}, "the_compound's_usual_phase": "monoclinic (P2₁/c)", "the_film's_energy_over_that_phase's_crystal_and_the_gases_meV_per_cation": {"r²SCAN+rVV10": 329.9, "r²SCAN": 306.8, "PBEsol": 292.5, "LDA": 303.0, "one-shot HSE06": 308.6, "HSE06": 308.4}, "its_own_crystal's_part_of_that_meV_per_cation": {"r²SCAN+rVV10": 34.8, "r²SCAN": 50.0, "PBEsol": 52.3, "LDA": 40.1, "one-shot HSE06": 62.4, "HSE06": 62.7}, "energy_of_the_change_from_the_bare_film_eV": {"for": "each pair of charges", "r²SCAN+rVV10": -0.914, "r²SCAN": -0.492, "PBEsol": -0.546, "LDA": -1.28, "one-shot HSE06": -0.112, "HSE06": -0.115, "methods_agree_on_the_sign": "yes"}}, "r²SCAN+rVV10_stress": {"about": "The film's stress beyond its crystal's, as the mean of its two faces. It's positive where a face would shrink, and x is along the cell's first axis.", "surface_stress_N_per_m": {"xx": 2.21, "yy": -0.18, "xy": 2.35}}, "r²SCAN+rVV10_polarisation": {"the_crystal's_bound_charge_by_formal_charges": "0.91 e on each face of the cell (55 μC/cm²), positive on the bottom", "opposite_charge_of_the_moved_ions_e": 1, "cations'_mean_shift_against_the_anions_along_x_y_and_the_normal_A": {"in_the_crystal": [0.0, 0.0, -0.289], "in_the_film's_middle": [0.002, 0.0, -0.317]}, "about_that_shift": "The film's is the crystal's, plus the mean change in each middle cation's offset from the centre of the 8 anions that are its nearest in the unstrained crystal.", "that_shift_in_the_middle_along_the_crystal's_as_percent_of_it": 110}, "levels_eV": {"the_top's_vacuum_over_the_bottom's": {"r²SCAN+rVV10": -0.11, "r²SCAN": -0.12, "PBEsol": -0.12, "LDA": -0.12, "HSE06": -0.23}, "about_the_edges": "Against the vacuum beside each face. The film's own edges are its last filled and first empty levels, wherever in the film they lie. The crystal's edges are those of the bulk, placed by the mean potential at the middle layers' cations, so they leave out surface states and confinement.", "the_film's_own_edges": {"r²SCAN+rVV10": {"top": {"ionisation_energy": 6.44, "electron_affinity": 2.66}, "bottom": {"ionisation_energy": 6.57, "electron_affinity": 2.79}, "gap": 3.78}, "one-shot HSE06": {"top": {"ionisation_energy": 7.22, "electron_affinity": 2.19}, "bottom": {"ionisation_energy": 7.35, "electron_affinity": 2.32}, "gap": 5.03}, "HSE06": {"top": {"ionisation_energy": 7.18, "electron_affinity": 2.14}, "bottom": {"ionisation_energy": 7.41, "electron_affinity": 2.37}, "gap": 5.05}}, "the_crystal's_edges": {"r²SCAN+rVV10": {"top": {"ionisation_energy": 6.7, "electron_affinity": 2.32}, "bottom": {"ionisation_energy": 6.83, "electron_affinity": 2.45}, "gap": 4.38}, "one-shot HSE06": {"top": {"ionisation_energy": 7.44, "electron_affinity": 1.84}, "bottom": {"ionisation_energy": 7.57, "electron_affinity": 1.97}, "gap": 5.61}, "HSE06": {"top": {"ionisation_energy": 7.36, "electron_affinity": 1.85}, "bottom": {"ionisation_energy": 7.59, "electron_affinity": 2.08}, "gap": 5.51}}}, "r²SCAN+rVV10_structure": {"about": "Coordinations are Hoppe's effective ones, with their weighted bond lengths. An anion's charge is Bader's, with its hydrogens'. A face's anions are those down to 1.2 Å under its outer layer of cations.", "space_group_within_0.05_A": "P1", "its_cut_leaves_two_like_faces": false, "the_crystal": {"coordination": 6.8, "bond_A": 2.148, "bader_charge_e": 2.68, "anions": ["4 O on 3 cations at 2.12 Å, -1.33 e", "4 O on 4 cations at 2.19 Å, -1.35 e"]}, "layers_of_cations_from_the_top": {"coordination": [5.7, 6.6, 6.8, 6.8, 6.8, 6.8, 6.8, 5.5], "bond_A": [2.11, 2.148, 2.149, 2.149, 2.15, 2.15, 2.152, 2.094], "bader_charge_e": [2.63, 2.68, 2.68, 2.68, 2.68, 2.68, 2.68, 2.64]}, "spacings_between_them_A": [2.51, 2.558, 2.539, 2.541, 2.532, 2.529, 2.445], "their_changes_from_the_crystal's_percent": [-1.3, 0.6, -0.1, -0.1, -0.4, -0.5, -3.8], "each_face's_anions_and_any_foreign_ones_inside": {"top": ["1 O on 2 cations at 2.01 Å, -1.24 e", "2 O on 3 cations at 2.18 Å, -1.35 e", "1 OH on 2 cations at 2.19 Å, -0.68 e"], "bottom": ["2 O on 2 cations at 2.00 Å, -1.29 e", "1 O on 4 cations at 2.22 Å, -1.37 e", "1 OH on 2 cations at 2.25 Å, -0.71 e"]}, "cell_A": [[5.062, 0.0, 0.0], [0.0, 5.273, 0.0], [0.0, 0.0, 35.0]], "fractional_positions": {"H": "0.5635 0.3965 0.7997; 0.2832 0.3945 0.2003", "O": "0.4799 0.2790 0.7823; 0.5128 0.7690 0.7778; 0.9282 0.3639 0.7281; 0.0576 0.8602 0.7273; 0.4535 0.2294 0.7090; 0.5332 0.7338 0.7061; 0.0732 0.6262 0.6533; 0.9244 0.1253 0.6530; 0.4604 0.2632 0.6366; 0.5378 0.7637 0.6355; 0.0730 0.8659 0.5806; 0.9271 0.3667 0.5806; 0.4596 0.2309 0.5636; 0.5396 0.7310 0.5631; 0.9258 0.1262 0.5081; 0.0738 0.6267 0.5079; 0.4600 0.2630 0.4910; 0.5399 0.7625 0.4906; 0.0763 0.8692 0.4359; 0.9253 0.3680 0.4358; 0.4597 0.2316 0.4185; 0.5419 0.7325 0.4177; 0.0825 0.6204 0.3652; 0.9204 0.1211 0.3638; 0.4574 0.2596 0.3466; 0.5425 0.7597 0.3440; 0.9014 0.3904 0.2956; 0.0823 0.8769 0.2955; 0.4363 0.2381 0.2756; 0.5273 0.7362 0.2679; 0.8754 0.1004 0.2341; 0.0648 0.6303 0.2211; 0.4242 0.2674 0.2030", "Zr": "0.7013 0.0108 0.7448; 0.2896 0.5355 0.7433; 0.7434 0.4594 0.6732; 0.2627 0.9662 0.6715; 0.2705 0.5278 0.5994; 0.7305 0.0272 0.5992; 0.7338 0.4655 0.5268; 0.2672 0.9653 0.5267; 0.7327 0.0284 0.4542; 0.2687 0.5289 0.4540; 0.7343 0.4630 0.3818; 0.2662 0.9657 0.3818; 0.2658 0.5292 0.3105; 0.7249 0.0326 0.3086; 0.2324 0.9699 0.2399; 0.7391 0.4475 0.2394"}}, "notes_on_the_results": {"doubts": ["The bare film leaves this phase, so the energy of the change from it includes that, and is only rough. "]}, "run_times": ["a crystal's r²SCAN+rVV10 relaxation in VASP, with steps from PET-MAD, 2 runs (12 atoms): 274 to 1,361 s each on 16 vCPUs (AMD EPYC).", "a search of the faces with the learned potential PET-MAD, 5 runs (48 to 51 atoms): 210 to 741 s each on 16 vCPUs (Intel Xeon).", "a film's r²SCAN+rVV10 relaxation in VASP, with steps from PET-MAD, 16 runs (48 to 51 atoms): 567 to 4,267 s each on 16 vCPUs (AMD EPYC, Intel Xeon).", "relaxations with the learned potential PET-MAD, 3 runs (48 to 51 atoms): 27 to 79 s each on 8 vCPUs (AMD EPYC, Intel Xeon).", "a film's single points in VASP, in r²SCAN+rVV10, r²SCAN, PBEsol and the LDA, with Bader's charges by critic2, 2 runs (48 to 51 atoms): 1,200 to 1,726 s each on 16 vCPUs (AMD EPYC).", "a film's one-shot HSE06 single point in VASP, after one in r²SCAN+rVV10, 2 runs (48 to 51 atoms): 551 to 830 s each on 16 vCPUs (AMD EPYC, Intel Xeon).", "a film's HSE06 single point in VASP, after one in r²SCAN+rVV10, 2 runs (48 to 51 atoms): 4,104 to 4,694 s each on 32 vCPUs (AMD EPYC).", "a crystal's single points in VASP, in r²SCAN+rVV10, r²SCAN, PBEsol and the LDA, with Bader's charges by critic2 (12 atoms): 222 s on 8 vCPUs (AMD EPYC).", "a crystal's one-shot HSE06 single point in VASP, after one in r²SCAN+rVV10, 3 runs (12 atoms): 152 to 197 s each on 8 vCPUs (AMD EPYC).", "a crystal's HSE06 single point in VASP, after one in r²SCAN+rVV10 (12 atoms): 718 s on 16 vCPUs (AMD EPYC).", "a crystal's single points in VASP, in r²SCAN+rVV10, r²SCAN, PBEsol and the LDA, with Bader's charges by critic2, 2 runs (12 atoms): 179 to 240 s each on 16 vCPUs (AMD EPYC).", "a crystal's HSE06 single point in VASP, after one in r²SCAN+rVV10, 2 runs (12 atoms): 1,148 to 1,197 s each on 32 vCPUs (AMD EPYC).", "a molecule's r²SCAN+rVV10 relaxation in VASP, and its single points in the other functionals (3 atoms): 457 s on 16 vCPUs (AMD EPYC)."]}